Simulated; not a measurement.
{"formula": "Bi3ScS6", "space_group": "R-3", "property": "surface energy and band edges", "of": {"face": "(1 0 -1 1)", "terminations": ["Bi, with S at 0.14 Å and S at 0.22 Å beneath it as cut", "S, with Bi at 0.42 Å beneath it as cut"]}, "method": {"name": "r²SCAN+rVV10 on a slab", "program": "dft"}, "notes": ["The cut breaks 9.3 Bi–S (2.67 to 2.99 Å) and 1.5 Sc–S (2.57 Å) bonds per nm², for the two new faces together.", "The slab's two sides differ, so its energy and stress are their means, and any pair of numbers is in the order of the terminations.", "The slab is bare and stoichiometric. A learned potential (PET-OMat) chose its cut.", "The values leave out spin–orbit coupling.", "The remaining notes are on the crystal's structure and ground state.", "Without spin–orbit coupling, the gap in r²SCAN+rVV10 of a compound of Pb, Bi or Po can be far wider than the real one, as it is in PbTe and Bi₂Te₃.", "With spin–orbit coupling a gap in r²SCAN+rVV10 is usually too narrow, so it needn't be nearer the real one than the gap without."], "caution": "Some of these results are doubtful; see the notes after them.", "values": {"mean_surface_energy_J_per_m2": null, "ionisation_energy_eV": null, "electron_affinity_eV": null}, "structure": {"cell": {"a": 11.742, "c": 13.084}, "sites": [["Bi", "18f", 0.0562, 0.2656, 0.1986], ["Sc", "3a", 0, 0, 0], ["Sc", "3b", 0, 0, 0.5], ["S", "18f", 0.0297, 0.1985, 0.3957], ["S", "18f", 0.0323, 0.1896, 0.8828]], "relaxed_in": "r²SCAN+rVV10", "starting_structure": "a calculated one from the Alexandria database", "slab": {"atoms": 60, "thickness_A": 24.1, "surface_cell": {"a": 8.06, "b": 8.06, "gamma": 93.5}}}, "ground_state": {"method": "r²SCAN+rVV10", "program": "dft", "energy_above_hull_meV_per_atom": 62, "magnetic_order": "none"}, "notes_on_the_results": {"notes": ["As cut, the slab has an electric field inside, from a polar cut or from charge that passes between its sides, and it wasn't relaxed. Another termination of this face needn't have one. Such a field tilts a slab's levels, and makes its energy depend on its thickness. So its figures are unreliable, and none is given as a value."], "on_the_method": {"known_error": "None applies, since it gives no value."}}, "run_times": {"this_property": ["The learned potential PET-OMat, first guess at the structure, which DFT may not use (20 atoms): 7 s on 4 vCPUs (Intel Xeon).", "The learned potential PET-OMat, screening and relaxations of candidate slabs, 4 runs (at most 128 atoms): from 99 s (1 face) to 9.6 min (14 faces) on 16 vCPUs, summing to 15 min.", "r²SCAN+rVV10 relaxation in a fixed cell (40 atoms, 4 k-points, cell with vacuum, 6 steps): 98 s on 4 vCPUs (Intel Xeon 6975P-C).", "r²SCAN+rVV10 relaxation in a fixed cell, 7 runs (cell with vacuum): from 58 s (60 atoms, 4 k-points, 6 steps) to 5.0 min (160 atoms, 2 k-points, 9 steps) on 16 vCPUs (AMD EPYC), summing to 18 min.", "r²SCAN+rVV10 single point, 4 runs: from 9 s (20 atoms, 30 k-points) to 24 s (40 atoms, 6 k-points, cell with vacuum) on 4 vCPUs, summing to 64 s.", "r²SCAN+rVV10 single point, 16 runs: from 16 s (40 atoms, 4 k-points, cell with vacuum) to 4.1 min (160 atoms, 4 k-points, cell with vacuum) on 16 vCPUs (AMD EPYC), summing to 25 min.", "r²SCAN+rVV10 single point with band energies, 4 runs (cell with vacuum): from 63 s (60 atoms, 6 k-points, bands at 17 k-points) to 5.7 min (160 atoms, 4 k-points, bands at 10 k-points) on 16 vCPUs (AMD EPYC), summing to 16 min.", "r²SCAN+rVV10 single point with band energies (20 atoms, 3×3×3 k-mesh, bands at 1 k-point): 11 s on 4 vCPUs (AMD EPYC).", "HSE06 single point with band energies (20 atoms, 3×3×3 k-mesh, bands at 3 k-points): 39 s on 16 vCPUs (AMD EPYC).", "HSE06 single point (40 atoms, 4 k-points, cell with vacuum): 14 min on 16 vCPUs (AMD EPYC).", "HSE06 single point, 2 runs (100 atoms, cell with vacuum): 9.9 min (1 k-point) and 2.6 h (2 k-points) on 32 vCPUs.", "Together these used 113 vCPU-hours.", "These runs were for 6 cuts of its faces together."]}}